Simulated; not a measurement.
{"formula": "C4H12Cl2CoN20", "space_group": "P4nc", "property": "refractive index and optical absorption", "method": {"name": "r²SCAN+rVV10 by independent particles, moved to HSE06's gap, without excitons, local fields, phonons or spin–orbit coupling", "program": "dft", "known_error": "We have no test on magnets, and in our tests on 54 other crystals with direct gaps over 1.2 eV, it missed the refractive index measured below the gap by 3% on average."}, "notes": ["The onsets share the error of HSE06's gap. In our tests on 44 magnetic insulators of 3d metals, HSE06 missed the measured gap, mostly an edge of absorption, by 0.7 eV on average, and was usually too wide.", "The remaining notes are on the crystal's structure and ground state.", "Without a U, the gap in r²SCAN+rVV10 of a compound with moments on an open d shell can be several times too narrow.", "r²SCAN+rVV10 can choose the wrong magnetic order, or give one to a crystal that really has none."], "caution": "Some of these results are doubtful; see the notes after them.", "structure": {"cell": {"a": 9.345, "c": 8.552}, "sites": [["Co", "2a", 0, 0, -0.0047], ["C", "8c", 0.2194, 0.2246, 0.0652], ["N", "8c", 0.0638, 0.2857, 0.8885], ["N", "8c", 0.1087, 0.3502, 0.3996], ["N", "8c", 0.1024, 0.179, 0.9884], ["N", "8c", 0.144, 0.253, 0.5094], ["N", "8c", 0.1547, 0.7023, 0.1705], ["H", "8c", 0.0671, 0.7451, 0.2219], ["H", "8c", 0.0779, 0.1702, 0.5398], ["H", "8c", 0.1205, 0.7034, 0.7279], ["Cl", "2a", 0, 0, 0.2906], ["Cl", "2a", 0, 0, 0.6884]], "relaxed_in": "r²SCAN+rVV10", "starting_structure": "a measured one from the Crystallography Open Database"}, "values": {"refractive_index_at_long_wavelengths": 1.72, "electronic_permittivity": 2.97, "refractive_index_at_589_nm": 1.74, "refractive_index_at_589_nm_by_polarisation": {"across c": 1.76, "along c": 1.7}, "birefringence_at_long_wavelengths": 0.059, "birefringence_at_589_nm": 0.062, "abbe_number": 48, "onset_of_direct_absorption_at_1_per_μm_eV": 5.37, "onset_above_band_gap_eV": 0.76, "onset_of_direct_absorption_at_10_per_μm_eV": 5.42, "direct_absorption_at_589_nm_per_μm": 0, "efficiency_of_an_ideal_solar_cell_0.5_μm_thick_by_direct_absorption_percent": 0.0}, "ground_state": {"method": "r²SCAN+rVV10", "program": "dft", "energy_above_hull_meV_per_atom": 201, "magnetic_order": "antiferromagnetic"}, "notes_on_the_results": {"notes": ["Every transition is moved up by 2.46 eV, which makes the least direct gap 4.64 eV, as in HSE06. The band gap in HSE06 is 4.61 eV, and without phonons nothing is absorbed between the two.", "The transition across r²SCAN+rVV10's least direct gap is forbidden or nearly so: its Kane energy 2|p|²/m is under 0.01 eV. The first transition at that point whose mean Kane energy is 1 eV or more lies 2.62 eV higher.", "Direct absorption that is under 1 per μm, but can still matter in a thick piece, begins at the least direct gap of 4.64 eV.", "Some polarisation reaches 1 per μm at 4.67 eV, but from 4.72 to 5.36 eV none does, and only at 5.51 eV do they all. By axis, it is first reached at 5.51 eV across c and 5.36 eV along c. In between, the strongest absorption falls back to 0.00 per μm, at 5.26 eV.", "Up to 12 eV, the mean ε₂, smoothed by 0.1 eV, has 5 peaks, of which the lowest in energy and the most prominent are 0.87 at 6.0 eV, 2.5 at 7.5 eV, 4.6 at 8.8 eV and 3.1 at 10.6 eV.", "The shift exceeds the gap that it corrects, so the strength of the absorption near the edge is uncertain. Where that absorption is strong, the index is uncertain too, even at long wavelengths. In a magnet one shift for all transitions is crude, and those within an ion's own shell, which colour many such crystals, are missing.", "A weaker band lies below the main absorption, and the onset at 1 per μm may be either's.", "The remaining notes are on the crystal's structure and ground state.", "Its volume ends 6% smaller than in the measured structure from which it began. The calculation leaves out thermal and zero-point expansion.", "An atom of Co has a shortest bond of 1.93 Å, against 2.13 in the starting structure. So it may have ended in a lower spin state than the real crystal's, and then the structure, moments and gap aren't the real one's."]}, "run_times": {"this_property": ["HSE06 single point with band energies (156 atoms, 4 k-points, bands at 1 k-point, spin-polarised): 2.6 min on 32 vCPUs (Intel Xeon).", "r²SCAN+rVV10 single point with independent-particle optics (156 atoms, 32 k-points, 8-point k-mesh for the optics, 704 bands, k·p interpolation between the k-points, spin-polarised): 19 min on 16 vCPUs (Intel Xeon).", "r²SCAN+rVV10 single point with independent-particle optics (156 atoms, 32 k-points, 1 k-point for the optics, 219 empty bands, spin-polarised): 15 min on 16 vCPUs (Intel Xeon).", "Together these used 10 vCPU-hours."]}}